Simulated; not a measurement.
{"formula": "Ni2Pd4P3", "space_group": "Amm2", "property": "plasma frequency and Fermi velocity", "method": {"name": "r²SCAN", "program": "The DFT code and BoltzTraP2 26.3.1", "known_error": "In our tests on 28 metals, its plasma frequencies missed the measured ones by 13% in the median and were mostly too high, most of all in the magnets Fe and FeSn, at 1.7 and 2.6 times the measured."}, "notes": ["BoltzTraP2 interpolated the bands from 720 irreducible k-points. The sums over the Fermi surface are at 300 K, without spin–orbit coupling. The plasma frequency is Drude's, unscreened. All electrons are taken to have one mean free path λ, which isn't calculated. Correlations that make electrons heavier are left out."], "structure": {"cell": {"a": 3.661, "b": 10.16, "c": 6.4}, "sites": [["Ni", "4d", 0, 0.1297, 0], ["Pd", "2a", 0, 0, 0.3936], ["Pd", "2b", 0.5, 0, 0.7368], ["Pd", "4e", 0.5, 0.2062, 0.3057], ["P", "2b", 0.5, 0, 0.1085], ["P", "4d", 0, 0.1702, 0.6471]], "relaxed_in": "r²SCAN", "starting_structure": "a calculated one, made by putting other elements into a structure from the Materials Project or the Crystallography Open Database and relaxing it with the learned potential PET-OMat"}, "values": {"plasma_frequency_eV": 3.88, "rms_fermi_velocity_1e5_m_per_s": 3.74, "resistivity_times_mean_free_path_1e-16_ohm_m2": 13.9, "lowest_plasma_frequency_eV": 3.62, "highest_plasma_frequency_eV": 4.16, "resistivity_times_mean_free_path_along_best_axis_1e-16_ohm_m2": 13.3, "resistivity_times_mean_free_path_along_worst_axis_1e-16_ohm_m2": 15.1}, "ground_state": {"method": "r²SCAN", "program": "dft", "energy_above_hull_meV_per_atom": 55, "magnetic_order": "none"}, "notes_on_the_results": {"notes": ["The plasma frequency is 4.16 eV along b, 3.83 along c and 3.62 along a, with a root mean square of 3.88. On their own k-mesh, these sums have 0.54 states per eV and atom at the Fermi level.", "The resistivity times λ is 13.3 × 10⁻¹⁶ Ω m² along b, 13.5 along c and 15.1 along a, with a harmonic mean of 13.9."]}, "run_times": {"this_property": ["r²SCAN single point with band energies (9 atoms, 384 k-points, bands at 120 k-points): 50 s on 4 vCPUs (AMD EPYC).", "r²SCAN single point with band energies, 4 runs (9 atoms, 384 k-points): from 18 s (bands at 296 k-points) to 28 s (bands at 720 k-points) on 16 vCPUs (AMD EPYC), summing to 84 s.", "BoltzTraP2, band interpolation and Boltzmann transport, 3 runs (9 atoms, 4 bands): from 5 s (120 irreducible k-points) to 9 s (720 irreducible k-points) on 4 vCPUs (Intel Xeon), summing to 21 s.", "Together these used 27 vCPU-minutes."]}}